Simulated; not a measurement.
{"material": "amorphous SiO₂/largely crystalline HfO₂ with an oxide layer of 75% Pr and 25% Ba", "family": "dipole layers between amorphous silica and largely crystalline hafnia", "design": {"dopant": "Ba", "codopant": "Pr", "share": 75}, "added_cations_1e14_per_cm2": {"Ba": 1.81, "Pr": 5.44}, "method": "Learned potentials made this structure. NEP89 quenched the two films, and PET-MAD relaxed them, and then, with every mass set to 25 u, melted the middle of the stack at 5000 K, held it at 3200 K for 4.5 ps, cooled it to 1400 K in 9 ps and then to 100 K, and relaxed it. r²SCAN in our DFT code at 500 eV (PAW, Γ point, dipole correction) then relaxed it for up to 12 steps, towards 0.12 eV/Å. Atoms tagged 0 stayed where the potentials put them, and those tagged 2 moved as one body. The undoped stacks' and crystalline oxides' values were calculated beforehand in our DFT code, with the same PAW files. A threshold shift is the vacuum step of a blank, which is the same stack with a layer of HfO₂, less this stack's. The learned potential is poor for open 4f shells, so it melted La in place of Pr, and only the DFT relaxation tells the two apart. There Pr is trivalent, with its 4f electrons held in the core, so their levels are left out of the gap.", "check_against_measurements": "This method missed its check: for six elements, differences between mean shifts were 0.32 V off, where 0.25 was allowed and predicting no change gives 0.44. That supports a large change's direction, and not its size. The other quantities are unchecked. No measured shift was compared for Ba. No measured shift was compared for Pr.", "limits": "There is no silicon channel, gate metal or fixed charge, and the layer was put at the interface by hand. The potentials have no explicit long-range electrostatics. PET-MAD's energies favour large dipoles more than r²SCAN's do, so it probably exaggerates differences between layers. The slab's free faces can set its gap. The melt's height is fixed by an assumed volume for each oxide, which the added thickness mostly repeats.", "note": "This is one small glass. Its step scatters from glass to glass by 0.6 to 1.2 V, depending on the layer, so only the mean of many is a prediction. A state's shares are as our DFT code divides it among the atoms, and another division would give other shares.", "caution": "Some of these results are doubtful; see the notes after them.", "zero_of_the_shifts": "The blank only adds HfO₂ to HfO₂, which should shift nothing, yet its vacuum step lies 0.26 ± 0.05 V from that of the stack with no layer, for an unknown cause. So the zero of these shifts is unsure by about that much, and those from the blank were mostly more negative than the measured ones.", "threshold_shift_of_all_cells_V": {"mean": -0.905, "standard_error": 0.081, "cells": 128, "mean_from_the_stack_with_no_layer": -0.641}, "r2SCAN": {"vacuum_step_hafnia_less_silica_eV": -0.719, "slab_gap_eV": 3.993, "highest_filled_state_shares": {"O": 0.95, "Si": 0.0, "Hf": 0.04, "Pr": 0.0, "Ba": 0.0}, "lowest_empty_state_shares": {"O": 0.45, "Si": 0.01, "Hf": 0.42, "Pr": 0.12, "Ba": 0.0}, "threshold_shift_V": -0.619, "largest_force_left_eV_per_angstrom": 0.101, "dopants": {"Ba": {"effective_coordination_number": 6.15, "oxygen_bond_angstrom": 2.764, "share_of_its_oxygens_on_Si": 0.85, "share_of_its_oxygens_on_Hf": 0.31}, "Pr": {"effective_coordination_number": 5.71, "oxygen_bond_angstrom": 2.42, "share_of_its_oxygens_on_Si": 0.6, "share_of_its_oxygens_on_Hf": 0.6}}, "Si_O_Si_bridges": 37, "oxygens_on_one_Si": 22, "O_O_bonds": 0}, "structure_from_the_learned_potentials": {"cell_angstrom": [10.5, 10.5, 30.0], "elements": "O Si O O O O Si O O O Si O O O Si O O Si O Si O Si O O O Si O Si Si O Si Si O O O O Si O O O O O Si O O O O O Si Si Si Si O O O O O O O O Si O O Si Si Si O O Si O Si O Hf O O O Hf Hf Hf O O O Hf Hf O O O Hf Hf O O Hf O O O O Hf O O Hf Hf Hf O O O O O O Hf O Hf O O O O O Hf O Hf Hf O Hf O Hf O O O O O O Hf O Hf O O O O O Hf Hf O O O O Pr O O O Ba Pr Pr O O O O Pr Ba O Pr O O Pr O", "tags": "1010111101100101101110101000101111011100001000010010101001000001011011002222222111221221121211111221122211222111212121212121212122112212121112111111111111111111111", "positions_angstrom": [[4.926, 1.238, 19.116], [9.276, 6.598, 9.037], [1.543, 10.071, 10.74], [2.996, 5.014, 5.32], [8.35, 3.377, 10.726], [1.432, 3.114, 16.357], [5.632, 2.496, 19.924], [0.079, 2.735, 13.96], [1.563, 6.036, 7.051], [8.711, 6.16, 10.488], [1.038, 1.837, 12.95], [9.256, 2.443, 7.604], [2.486, 1.594, 9.044], [6.014, 9.791, 12.223], [8.118, 1.306, 7.493], [8.816, 0.684, 11.02], [4.259, 4.363, 12.455], [5.619, 5.34, 8.591], [3.9, 0.653, 11.243], [2.794, 0.317, 10.075], [6.896, 6.187, 20.332], [3.418, 9.474, 7.574], [4.863, 6.481, 16.873], [8.483, 7.932, 8.519], [4.899, 1.259, 13.468], [4.455, 5.193, 6.023], [5.246, 6.572, 5.66], [1.819, 4.564, 6.387], [5.336, 0.786, 11.988], [4.248, 5.209, 7.681], [3.74, 1.774, 14.459], [1.132, 3.661, 10.428], [3.535, 6.043, 14.64], [0.122, 4.657, 11.293], [0.328, 7.123, 8.983], [3.178, 6.557, 11.676], [0.083, 3.435, 15.508], [2.593, 4.331, 10.465], [0.644, 3.569, 8.892], [4.739, 2.2, 7.737], [10.146, 8.079, 6.609], [4.772, 8.794, 6.998], [6.948, 9.505, 13.607], [6.522, 4.073, 8.072], [7.016, 1.912, 6.459], [3.622, 9.763, 9.177], [6.17, 6.789, 8.119], [6.359, 1.794, 11.277], [5.922, 2.996, 6.981], [5.887, 7.631, 6.745], [7.786, 1.789, 10.462], [8.675, 8.676, 7.093], [4.362, 2.991, 15.314], [8.685, 10.321, 7.142], [1.039, 2.33, 11.392], [0.257, 4.085, 6.284], [2.465, 3.141, 6.909], [5.886, 8.702, 14.562], [2.119, 8.528, 7.427], [7.323, 1.287, 8.908], [10.026, 3.853, 7.738], [3.101, 0.407, 6.841], [5.366, 3.873, 5.721], [3.866, 5.178, 11.146], [0.922, 7.451, 7.49], [8.958, 4.781, 11.425], [7.344, 0.463, 14.157], [9.201, 5.213, 8.138], [3.377, 6.648, 16.142], [8.511, 5.172, 12.913], [3.167, 1.871, 7.589], [7.318, 8.254, 6.255], [9.749, 2.55, 23.15], [8.394, 9.553, 24.611], [3.144, 6.049, 24.621], [8.394, 6.049, 24.612], [9.762, 6.048, 23.144], [7.093, 4.297, 24.25], [9.762, 9.55, 23.142], [1.659, 10.022, 20.625], [10.419, 4.996, 15.101], [4.191, 9.729, 20.894], [1.847, 7.799, 24.251], [7.099, 7.8, 24.242], [2.199, 5.916, 16.978], [8.336, 0.813, 22.661], [5.944, 2.551, 24.679], [0.633, 6.361, 18.156], [2.426, 8.227, 20.437], [3.086, 4.292, 22.67], [8.154, 9.246, 16.563], [1.84, 0.801, 24.258], [4.054, 7.784, 19.344], [2.944, 8.191, 15.83], [4.287, 5.83, 21.034], [1.5, 8.452, 18.413], [2.63, 9.83, 16.95], [0.692, 2.55, 24.68], [5.615, 4.297, 22.866], [9.845, 9.11, 17.672], [2.668, 4.638, 20.61], [4.51, 6.05, 23.148], [0.366, 4.297, 22.868], [5.954, 6.055, 24.67], [10.299, 4.602, 18.583], [1.608, 6.317, 20.123], [3.098, 7.802, 22.666], [5.614, 0.804, 22.866], [4.498, 2.551, 23.157], [3.578, 4.709, 18.87], [8.512, 0.593, 20.56], [9.455, 6.144, 21.108], [5.955, 9.548, 24.672], [4.726, 9.591, 17.329], [5.625, 7.801, 22.854], [0.49, 0.34, 13.193], [7.093, 0.802, 24.249], [7.057, 2.07, 20.489], [4.509, 9.551, 23.15], [8.273, 7.721, 20.548], [3.136, 2.552, 24.639], [2.973, 0.968, 20.441], [8.337, 4.29, 22.662], [5.219, 6.06, 19.191], [0.703, 6.053, 24.675], [7.087, 9.595, 20.221], [3.143, 9.552, 24.622], [4.423, 2.674, 21.035], [0.366, 0.804, 22.867], [3.085, 0.813, 22.671], [9.432, 6.733, 14.653], [8.389, 8.69, 13.436], [1.841, 4.297, 24.257], [8.386, 2.551, 24.63], [0.422, 7.23, 13.378], [0.377, 7.8, 22.857], [5.952, 3.863, 19.067], [8.349, 7.802, 22.657], [5.357, 9.41, 19.198], [6.49, 8.011, 16.411], [9.343, 0.347, 18.696], [0.702, 9.547, 24.673], [9.471, 7.558, 18.922], [6.461, 7.775, 18.449], [10.055, 9.366, 11.588], [2.5, 2.249, 13.504], [9.656, 2.317, 20.82], [5.151, 5.316, 10.128], [6.045, 4.687, 14.12], [0.27, 2.215, 18.47], [3.558, 2.932, 17.415], [3.184, 0.619, 15.453], [2.463, 0.888, 18.362], [0.588, 10.224, 16.516], [9.418, 2.621, 16.282], [1.846, 5.316, 13.312], [3.477, 8.646, 13.207], [10.22, 7.351, 16.433], [9.32, 0.576, 15.045], [9.491, 9.417, 21.099], [1.958, 2.765, 20.165], [8.371, 4.316, 20.239], [7.538, 6.602, 15.487]]}, "structure_after_r2SCAN": {"cell_angstrom": [10.5, 10.5, 30.0], "elements": "O Si O O O O Si O O O Si O O O Si O O Si O Si O Si O O O Si O Si Si O Si Si O O O O Si O O O O O Si O O O O O Si Si Si Si O O O O O O O O Si O O Si Si Si O O Si O Si O Hf O O O Hf Hf Hf O O O Hf Hf O O O Hf Hf O O Hf O O O O Hf O O Hf Hf Hf O O O O O O Hf O Hf O O O O O Hf O Hf Hf O Hf O Hf O O O O O O Hf O Hf O O O O O Hf Hf O O O O Pr O O O Ba Pr Pr O O O O Pr Ba O Pr O O Pr O", "tags": "1010111101100101101110101000101111011100001000010010101001000001011011002222222111221221121211111221122211222111212121212121212122112212121112111111111111111111111", "positions_angstrom": [[4.949, 1.705, 18.76], [9.276, 6.598, 9.037], [1.718, 10.121, 10.891], [2.996, 5.014, 5.32], [8.44, 3.428, 10.658], [1.448, 3.497, 16.207], [5.638, 2.943, 19.605], [0.184, 3.032, 13.837], [1.563, 6.036, 7.051], [8.686, 6.179, 10.467], [1.078, 2.004, 12.89], [9.256, 2.443, 7.604], [2.486, 1.594, 9.044], [6.045, 9.851, 11.974], [8.118, 1.306, 7.493], [8.901, 0.744, 10.93], [4.13, 4.559, 12.442], [5.619, 5.34, 8.591], [4.025, 0.841, 11.112], [2.87, 0.37, 10.078], [6.855, 6.593, 20.077], [3.418, 9.474, 7.574], [4.858, 6.889, 16.654], [8.483, 7.932, 8.519], [4.944, 1.25, 13.398], [4.455, 5.193, 6.023], [5.246, 6.572, 5.66], [1.819, 4.564, 6.387], [5.433, 0.885, 11.895], [4.248, 5.209, 7.681], [3.846, 2.023, 14.283], [1.14, 3.734, 10.401], [3.515, 6.404, 14.451], [0.157, 4.758, 11.266], [0.328, 7.123, 8.983], [3.142, 6.701, 11.452], [0.113, 3.797, 15.345], [2.603, 4.39, 10.364], [0.644, 3.569, 8.892], [4.739, 2.2, 7.737], [10.146, 8.079, 6.609], [4.772, 8.794, 6.998], [7.003, 9.556, 13.326], [6.522, 4.073, 8.072], [7.016, 1.912, 6.459], [3.622, 9.763, 9.177], [6.17, 6.789, 8.119], [6.459, 1.934, 11.268], [5.922, 2.996, 6.981], [5.887, 7.631, 6.745], [7.861, 1.843, 10.427], [8.675, 8.676, 7.093], [4.508, 3.28, 15.048], [8.685, 10.321, 7.142], [1.018, 2.394, 11.314], [0.257, 4.085, 6.284], [2.465, 3.141, 6.909], [5.912, 8.859, 14.324], [2.119, 8.528, 7.427], [7.323, 1.287, 8.908], [10.026, 3.853, 7.738], [3.101, 0.407, 6.841], [5.366, 3.873, 5.721], [3.825, 5.281, 11.06], [0.922, 7.451, 7.49], [8.978, 4.822, 11.398], [7.507, 0.515, 13.738], [9.201, 5.213, 8.138], [3.366, 7.051, 15.933], [8.503, 5.23, 12.865], [3.167, 1.871, 7.589], [7.318, 8.254, 6.255], [9.734, 2.999, 22.831], [8.379, 10.002, 24.292], [3.128, 6.498, 24.301], [8.379, 6.498, 24.293], [9.747, 6.497, 22.824], [7.077, 4.746, 23.93], [9.746, 10.0, 22.823], [1.671, 10.384, 20.394], [10.484, 5.344, 14.899], [4.204, 10.175, 20.6], [1.832, 8.248, 23.931], [7.084, 8.249, 23.923], [2.18, 6.363, 16.782], [8.32, 1.262, 22.341], [5.929, 3.001, 24.359], [0.573, 6.738, 17.912], [2.434, 8.59, 20.192], [3.07, 4.741, 22.35], [8.181, 9.664, 16.296], [1.824, 1.25, 23.938], [4.034, 8.219, 19.043], [2.953, 8.591, 15.582], [4.233, 6.291, 20.717], [1.454, 8.882, 18.156], [2.592, 10.178, 16.75], [0.676, 2.999, 24.361], [5.599, 4.746, 22.546], [9.883, 9.523, 17.437], [2.668, 5.014, 20.29], [4.494, 6.499, 22.829], [0.351, 4.746, 22.548], [5.939, 6.504, 24.351], [10.226, 4.989, 18.318], [1.6, 6.7, 19.814], [3.083, 8.251, 22.347], [5.598, 1.253, 22.547], [4.482, 3.0, 22.838], [3.593, 5.038, 18.568], [8.494, 1.021, 20.245], [9.435, 6.595, 20.791], [5.94, 9.997, 24.353], [4.772, 9.961, 17.049], [5.609, 8.25, 22.535], [0.445, 0.558, 13.222], [7.077, 1.252, 23.93], [7.05, 2.514, 20.197], [4.494, 10.0, 22.831], [8.228, 8.135, 20.235], [3.12, 3.002, 24.319], [2.944, 1.358, 20.187], [8.321, 4.74, 22.342], [5.196, 6.459, 18.909], [0.687, 6.502, 24.355], [7.078, 10.052, 19.921], [3.128, 10.002, 24.303], [4.427, 3.124, 20.71], [0.35, 1.253, 22.548], [3.069, 1.262, 22.352], [9.421, 7.058, 14.466], [8.341, 8.598, 13.174], [1.826, 4.746, 23.937], [8.371, 3.001, 24.31], [0.42, 7.539, 13.131], [0.361, 8.249, 22.538], [5.998, 4.312, 18.767], [8.334, 8.251, 22.337], [5.352, 9.832, 18.914], [6.544, 8.393, 16.221], [9.334, 0.784, 18.376], [0.686, 9.996, 24.354], [9.429, 7.957, 18.613], [6.493, 8.191, 18.246], [10.154, 9.462, 11.64], [2.586, 2.384, 13.313], [9.645, 2.752, 20.483], [5.177, 5.331, 10.127], [5.995, 5.178, 14.014], [0.28, 2.628, 18.269], [3.603, 3.182, 17.141], [3.222, 1.078, 15.429], [2.435, 1.258, 18.144], [0.6, 10.607, 16.233], [9.392, 3.057, 16.094], [1.833, 5.569, 13.16], [3.451, 8.843, 12.936], [10.234, 7.753, 16.163], [9.268, 1.015, 14.946], [9.473, 9.851, 20.774], [1.93, 3.153, 19.931], [8.34, 4.741, 19.936], [7.595, 6.914, 15.427]]}, "notes_on_the_results": {"known_limit": "Where our DFT code holds a lanthanide's 4f shell in the core, it uses pslibrary's PAW files with an added f projector. That projector was set by agreement with VASP, so a repeat in VASP isn't wholly independent. "}, "run_times": ["melt and quench of 2 cells with the learned potential PET-MAD, 64 runs (163 atoms): 4,009 to 5,451 s each on 4 vCPUs (AMD EPYC).", "r²SCAN relaxation in our DFT code, 128 runs (163 atoms): 138 to 1,197 s each on 16 vCPUs (AMD EPYC, Intel Xeon).", "HSE06 single point in our DFT code, 4 runs (163 atoms): 580 to 788 s each on 16 vCPUs (AMD EPYC)."]}